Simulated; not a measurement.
{"formula": "BaSrZr2O6", "space_group": "Cmmm", "property": "electric field gradients and quadrupole couplings", "method": {"name": "r²SCAN", "program": "dft", "known_error": "In our tests on 74 crystals, 83 quadrupole couplings of various elements lay typically 10% from the measured ones, and within 25% four times in five, though small ones can be far off."}, "notes": ["The gradients are for atoms at rest. Vzz is the tensor's principal value of largest size. A coupling is the size of eQVzz/h, for the isotope's tabulated quadrupole moment Q (Stone, IAEA, INDC(NDS)-0833, 2021). A site's number counts its element's sites in the structure's order.", "The remaining notes are on the crystal's structure and ground state.", "The gap in r²SCAN is typically 20 to 30% too narrow, by our tests."], "structure": {"cell": {"a": 8.279, "b": 8.332, "c": 4.196}, "sites": [["Ba", "2a", 0, 0, 0], ["Sr", "2b", 0.5, 0, 0], ["Zr", "4f", 0.25, 0.25, 0.5], ["O", "4e", 0.25, 0.25, 0], ["O", "4h", 0.2881, 0, 0.5], ["O", "4j", 0, 0.218, 0.5]], "relaxed_in": "r²SCAN", "starting_structure": "a calculated one from the Materials Project"}, "values": {"sites": {"Ba": {"Vzz_1e21_V_per_m2": 9.93, "asymmetry": 0.22, "isotope": "137Ba", "quadrupole_coupling_size_MHz": 56.7, "highest_NQR_line_MHz": 28.6}, "Sr": {"Vzz_1e21_V_per_m2": 5.51, "asymmetry": 0.28, "isotope": "87Sr", "quadrupole_coupling_size_MHz": 40.7, "highest_NQR_line_MHz": 6.73}, "Zr": {"Vzz_1e21_V_per_m2": -1.82, "asymmetry": 0.76, "isotope": "91Zr", "quadrupole_coupling_size_MHz": 7.76, "highest_NQR_line_MHz": 2.13}, "O1": {"Vzz_1e21_V_per_m2": -1.41, "asymmetry": 0.77, "Vzz_axis": "along c (towards a neighbouring Zr)", "isotope": "17O", "quadrupole_coupling_size_MHz": 0.875, "highest_NQR_line_MHz": 0.24}, "O2": {"Vzz_1e21_V_per_m2": -1.16, "asymmetry": 0.37, "Vzz_axis": "along b (towards a neighbouring Zr)", "isotope": "17O", "quadrupole_coupling_size_MHz": 0.72, "highest_NQR_line_MHz": 0.21}, "O3": {"Vzz_1e21_V_per_m2": -1.06, "asymmetry": 0.19, "Vzz_axis": "along a (towards a neighbouring Zr)", "isotope": "17O", "quadrupole_coupling_size_MHz": 0.657, "highest_NQR_line_MHz": 0.196}}}, "ground_state": {"method": "r²SCAN", "program": "dft", "energy_above_hull_meV_per_atom": 22, "magnetic_order": "none"}, "notes_on_the_results": {"notes": ["By Löwdin's projections, O1's p orbital along the axis of Vzz holds 1.66 electrons, and the two across it 1.67 each on average; O2's p orbital along the axis of Vzz holds 1.66 electrons, and the two across it 1.68 each on average; O3's p orbital along the axis of Vzz holds 1.66 electrons, and the two across it 1.67 each on average. These counts move charge from anions to cations, so they compare only between sites with like neighbours, and to about 0.03 electron. In our tests an imbalance of under 0.2 electron followed the gradient poorly."]}, "run_times": {"this_property": ["r²SCAN single point with electric field gradients (10 atoms, 250 k-points): 12 s on 4 vCPUs (AMD EPYC).", "r²SCAN single point (10 atoms, 250 k-points): 16 s on 4 vCPUs (AMD EPYC).", "Together these used 1.9 vCPU-minutes."]}}